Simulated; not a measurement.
{"formula": "Zn2Sb", "space_group": "C2/m", "property": "Bader charges", "method": {"name": "r²SCAN, with Bader's analysis of the density", "program": "our DFT code", "known_error": "In our tests on over 100 crystals, our DFT code's and VASP's mean charges of an element differed by 0.01 e in the median, and by about 0.3 e at most, in perchlorates, where our DFT code's match a calculation with all the electrons."}, "notes": ["A Bader charge is not an oxidation state: in a salt it's usually smaller, and in an alloy it also counts how the atoms share the space.", "Our own script averages the atoms' charges, and gives any maximum of the density on a bond between two like atoms of a non-metal or metalloid to those atoms.", "Electrons between the atoms, as in an electride, count as an atom's unless the density has a maximum there.", "The values leave out spin–orbit coupling."], "structure": {"cell": {"a": 12.971, "b": 3.468, "c": 5.861, "beta": 115.07}, "sites": [["Zn", "4i", 0.0821, 0, 0.2361], ["Zn", "4i", 0.2433, 0, 0.6702], ["Sb", "4i", 0.3968, 0, 0.1684]], "relaxed_in": "r²SCAN", "starting_structure": "a calculated one from the Alexandria database"}, "values": {"mean_charges_e": {"Zn": 0.13, "Sb": -0.27}, "mean_basin_volumes_Å3": {"Zn": 15.9, "Sb": 28.0}}, "ground_state": {"method": "r²SCAN", "program": "our DFT code", "energy_above_hull_meV_per_atom": 157, "magnetic_order": "none"}, "run_times": {"this_property": ["Our DFT code, r²SCAN single point with Bader charges (6 atoms, 784 k-points): 43 s on 4 vCPUs (Intel Xeon)."]}}